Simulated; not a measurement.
{"material": "amorphous SiO₂/largely crystalline HfO₂ with an oxide layer of 75% Ga and 25% C", "family": "dipole layers between amorphous silica and largely crystalline hafnia", "design": {"dopant": "C", "codopant": "Ga", "share": 75}, "added_cations_1e14_per_cm2": {"C": 1.81, "Ga": 5.44}, "method": "Learned potentials made this structure. NEP89 quenched the two films, and PET-MAD relaxed them, and then, with every mass set to 25 u, melted the middle of the stack at 5000 K, held it at 3200 K for 4.5 ps, cooled it to 1400 K in 9 ps and then to 100 K, and relaxed it. r²SCAN at 500 eV (PAW, Γ point, dipole correction) then relaxed it for up to 12 steps, towards 0.12 eV/Å. Atoms tagged 0 stayed where the potentials put them, and those tagged 2 moved as one body. The undoped stacks' and crystalline oxides' values were calculated beforehand in the DFT code, with the same PAW files. A threshold shift is the vacuum step of a blank, which is the same stack with a layer of HfO₂, less this stack's. In trials with C alone, no chain of bonds joined the silica to the hafnia in 12 of 16 cells. The shift of such a cell is that of two separate faces with the oxide between them, and not of a bonded gate stack. About half of the carbon was free CO₂.", "check_against_measurements": "This method missed its check: for six elements, differences between mean shifts were 0.32 V off, where 0.25 was allowed and predicting no change gives 0.44. That supports a large change's direction, and not its size. The other quantities are unchecked. No measured shift was compared for C. No measured shift was compared for Ga.", "limits": "There is no silicon channel, gate metal or fixed charge, and the layer was put at the interface by hand. The potentials have no explicit long-range electrostatics. PET-MAD's energies favour large dipoles more than r²SCAN's do, so it probably exaggerates differences between layers. The slab's free faces can set its gap. The melt's height is fixed by an assumed volume for each oxide, which the added thickness mostly repeats.", "note": "This is one small glass. Its step scatters from glass to glass by 0.6 to 1.2 V, depending on the layer, so only the mean of many is a prediction. A state's shares are as the DFT code divides it among the atoms, and another division would give other shares.", "zero_of_the_shifts": "The blank only adds HfO₂ to HfO₂, which should shift nothing, yet its vacuum step lies 0.26 ± 0.05 V from that of the stack with no layer, for an unknown cause. So the zero of these shifts is unsure by about that much, and those from the blank were mostly more negative than the measured ones.", "threshold_shift_of_all_cells_V": {"mean": 0.051, "standard_error": 0.082, "cells": 126, "mean_from_the_stack_with_no_layer": 0.314}, "r2SCAN": {"vacuum_step_hafnia_less_silica_eV": -3.659, "slab_gap_eV": 1.733, "highest_filled_state_shares": {"Si": 0.04, "O": 0.95, "Hf": 0.0, "Ga": 0.01, "C": 0.0}, "lowest_empty_state_shares": {"Si": 0.0, "O": 0.39, "Hf": 0.61, "Ga": 0.0, "C": 0.0}, "threshold_shift_V": 2.807, "largest_force_left_eV_per_angstrom": 0.106, "dopants": {"C": {"effective_coordination_number": 1.99, "oxygen_bond_angstrom": 1.161, "share_of_its_oxygens_on_Si": 0.0, "share_of_its_oxygens_on_Hf": 0.0}, "Ga": {"effective_coordination_number": 4.03, "oxygen_bond_angstrom": 1.861, "share_of_its_oxygens_on_Si": 0.28, "share_of_its_oxygens_on_Hf": 0.56}}, "Si_O_Si_bridges": 46, "oxygens_on_one_Si": 5, "O_O_bonds": 0}, "structure_from_the_learned_potentials": {"cell_angstrom": [10.5, 10.5, 29.0], "elements": "Si O Si O O O O O O Si O O O O Si Si O Si O Si O O O O Si O Si Si O O Si O O Si Si Si O O O Si O Si O O O Si Si Si Si O O O O O O O O O O O Si Si O O Si O O Si O O O O O O O Hf Hf O O Hf O O O Hf O O Hf O Hf O O Hf O Hf O O Hf Hf O O Hf O O Hf O O O O Hf Hf Hf O O O O O Hf O Hf O O O O O O O O Hf Hf O O O Hf Hf Hf O O O O O O Hf Hf O Ga O O O O O O C Ga O Ga Ga C O O O O Ga Ga O O", "tags": "000101000011010100011110011110011111011001010010000110010001110111100011112121111121212121212111112212112121222211122122222112111221221212221222111111111111111111111", "positions_angstrom": [[9.522, 5.212, 6.458], [1.116, 10.161, 7.669], [8.882, 2.516, 6.452], [1.431, 9.699, 11.352], [2.77, 6.05, 5.626], [2.358, 0.345, 13.304], [8.828, 3.955, 5.674], [6.67, 3.954, 9.024], [2.35, 8.626, 5.744], [1.227, 9.735, 6.079], [0.57, 7.759, 12.883], [9.56, 5.255, 12.983], [7.623, 1.512, 6.184], [4.477, 8.474, 9.868], [9.323, 7.994, 6.398], [3.37, 4.446, 9.201], [2.025, 3.406, 5.363], [4.542, 7.228, 8.909], [2.175, 1.933, 7.414], [2.627, 0.348, 11.536], [8.556, 1.337, 10.557], [0.692, 1.907, 9.472], [2.425, 1.998, 11.519], [5.944, 7.46, 8.09], [6.15, 8.318, 6.71], [4.13, 10.119, 11.784], [9.719, 8.286, 13.566], [9.816, 7.947, 9.537], [2.736, 0.399, 9.673], [8.635, 5.38, 7.826], [1.447, 2.0, 5.957], [7.267, 9.665, 10.631], [6.144, 2.139, 10.973], [7.442, 8.232, 11.368], [9.348, 4.123, 11.819], [1.351, 2.832, 10.655], [1.71, 0.561, 5.236], [4.271, 3.152, 9.498], [5.895, 7.907, 11.883], [3.375, 7.465, 6.194], [9.518, 6.581, 5.616], [7.531, 1.815, 11.752], [7.717, 8.217, 6.29], [4.243, 5.784, 9.586], [3.365, 7.484, 7.82], [2.111, 4.739, 6.34], [1.48, 8.125, 11.555], [8.258, 4.146, 8.801], [6.875, 0.624, 7.351], [3.033, 4.495, 7.635], [9.944, 7.774, 7.904], [7.446, 0.776, 12.991], [0.221, 3.297, 11.709], [5.924, 9.937, 6.803], [8.842, 2.826, 8.049], [9.766, 9.544, 9.857], [4.935, 7.755, 5.739], [0.576, 4.932, 6.838], [10.242, 9.147, 5.71], [0.662, 7.409, 10.305], [8.434, 10.428, 9.78], [5.778, 2.661, 9.472], [5.98, 1.523, 8.343], [8.403, 7.4, 10.28], [4.406, 8.573, 11.456], [8.924, 4.488, 10.271], [8.342, 8.2, 12.744], [1.67, 0.915, 8.566], [10.326, 1.927, 6.08], [8.086, 10.448, 8.196], [2.025, 4.212, 10.066], [3.044, 7.68, 11.86], [6.707, 1.074, 18.213], [6.463, 5.969, 18.124], [1.382, 4.647, 23.759], [1.391, 10.294, 18.042], [8.387, 6.092, 22.229], [10.034, 0.594, 18.412], [0.372, 8.421, 18.046], [9.999, 7.224, 19.525], [3.04, 6.07, 18.092], [1.346, 3.573, 19.602], [6.63, 2.256, 21.753], [10.188, 2.296, 19.55], [1.375, 2.204, 23.697], [0.994, 5.043, 15.734], [3.13, 3.499, 23.336], [1.36, 6.643, 20.153], [6.632, 3.506, 23.34], [3.251, 3.578, 17.794], [4.885, 9.898, 23.756], [3.036, 2.427, 19.607], [10.129, 7.499, 21.738], [3.092, 7.381, 19.595], [8.309, 1.162, 20.151], [1.39, 1.038, 20.084], [8.183, 10.207, 18.538], [4.753, 10.493, 18.21], [6.635, 10.226, 21.943], [8.388, 9.904, 23.754], [6.648, 2.492, 19.65], [3.135, 4.97, 21.944], [8.54, 7.144, 17.787], [6.83, 7.412, 19.559], [10.131, 10.225, 21.932], [6.242, 3.5, 17.564], [3.13, 2.249, 21.748], [10.282, 5.518, 18.365], [4.885, 0.841, 22.234], [10.135, 8.753, 23.322], [1.382, 0.838, 22.221], [10.124, 2.253, 21.742], [2.991, 1.062, 18.141], [4.888, 6.504, 20.013], [8.515, 8.714, 19.828], [8.383, 2.211, 23.705], [4.885, 6.088, 22.232], [2.898, 2.906, 14.59], [3.136, 8.751, 23.326], [6.645, 7.504, 21.747], [3.138, 7.498, 21.743], [3.137, 10.222, 21.935], [4.879, 4.65, 23.764], [6.155, 9.051, 18.665], [4.873, 1.086, 20.008], [1.384, 7.456, 23.692], [8.405, 3.512, 19.214], [1.425, 4.581, 17.61], [8.303, 5.069, 17.867], [8.394, 7.46, 23.704], [6.634, 4.977, 21.95], [8.512, 9.703, 16.642], [8.383, 0.845, 22.227], [1.384, 6.084, 22.225], [4.757, 4.858, 18.299], [4.878, 2.206, 23.71], [5.212, 2.83, 14.681], [4.89, 7.457, 23.702], [8.384, 4.654, 23.761], [10.134, 4.971, 21.94], [8.346, 6.1, 20.112], [6.64, 8.754, 23.332], [10.13, 3.5, 23.332], [1.386, 9.898, 23.747], [9.531, 8.227, 16.649], [3.152, 9.095, 18.634], [7.941, 1.804, 15.746], [4.703, 5.599, 15.838], [1.308, 10.374, 16.158], [5.036, 0.653, 16.4], [4.334, 7.859, 15.492], [4.518, 6.737, 15.651], [10.035, 5.445, 14.72], [4.889, 3.672, 19.875], [1.063, 0.442, 14.444], [8.638, 0.752, 14.327], [4.041, 2.836, 14.624], [8.813, 4.534, 15.951], [8.151, 3.173, 12.392], [0.083, 2.948, 17.497], [9.878, 9.832, 14.081], [9.547, 2.765, 16.01], [6.266, 1.969, 16.458], [9.656, 7.354, 14.983], [10.221, 1.814, 14.594]]}, "structure_after_r2SCAN": {"cell_angstrom": [10.5, 10.5, 29.0], "elements": "Si O Si O O O O O O Si O O O O Si Si O Si O Si O O O O Si O Si Si O O Si O O Si Si Si O O O Si O Si O O O Si Si Si Si O O O O O O O O O O O Si Si O O Si O O Si O O O O O O O Hf Hf O O Hf O O O Hf O O Hf O Hf O O Hf O Hf O O Hf Hf O O Hf O O Hf O O O O Hf Hf Hf O O O O O Hf O Hf O O O O O O O O Hf Hf O O O Hf Hf Hf O O O O O O Hf Hf O Ga O O O O O O C Ga O Ga Ga C O O O O Ga Ga O O", "tags": "000101000011010100011110011110011111011001010010000110010001110111100011112121111121212121212111112212112121222211122122222112111221221212221222111111111111111111111", "positions_angstrom": [[9.522, 5.212, 6.458], [1.116, 10.161, 7.669], [8.882, 2.516, 6.452], [1.45, 9.709, 11.311], [2.77, 6.05, 5.626], [2.346, 0.45, 13.215], [8.828, 3.955, 5.674], [6.67, 3.954, 9.024], [2.35, 8.626, 5.744], [1.227, 9.735, 6.079], [0.556, 7.76, 12.776], [9.428, 5.356, 12.734], [7.623, 1.512, 6.184], [4.451, 8.507, 9.826], [9.323, 7.994, 6.398], [3.364, 4.463, 9.196], [2.025, 3.406, 5.363], [4.542, 7.228, 8.909], [2.175, 1.933, 7.414], [2.651, 0.384, 11.446], [8.527, 1.278, 10.615], [0.689, 1.902, 9.479], [2.474, 2.049, 11.444], [5.944, 7.46, 8.09], [6.15, 8.318, 6.71], [4.128, 10.12, 11.768], [9.694, 8.395, 13.313], [9.788, 7.926, 9.514], [2.757, 0.408, 9.653], [8.635, 5.38, 7.826], [1.447, 2.0, 5.957], [7.178, 9.632, 10.54], [6.121, 2.147, 10.963], [7.372, 8.194, 11.243], [9.318, 4.074, 11.747], [1.351, 2.861, 10.632], [1.71, 0.561, 5.236], [4.263, 3.17, 9.49], [5.852, 7.861, 11.822], [3.375, 7.465, 6.194], [9.518, 6.581, 5.616], [7.475, 1.784, 11.772], [7.717, 8.217, 6.29], [4.237, 5.797, 9.606], [3.365, 7.484, 7.82], [2.111, 4.739, 6.34], [1.493, 8.131, 11.46], [8.258, 4.146, 8.801], [6.875, 0.624, 7.351], [3.033, 4.495, 7.635], [9.944, 7.774, 7.904], [7.286, 0.768, 13.014], [0.221, 3.287, 11.72], [5.924, 9.937, 6.803], [8.842, 2.826, 8.049], [9.719, 9.506, 9.912], [4.935, 7.755, 5.739], [0.576, 4.932, 6.838], [10.242, 9.147, 5.71], [0.662, 7.4, 10.242], [8.398, 10.406, 9.778], [5.767, 2.668, 9.458], [5.98, 1.523, 8.343], [8.357, 7.355, 10.194], [4.39, 8.581, 11.41], [8.948, 4.452, 10.227], [8.284, 8.219, 12.6], [1.67, 0.915, 8.566], [10.326, 1.927, 6.08], [8.086, 10.448, 8.196], [2.007, 4.251, 10.058], [3.038, 7.673, 11.813], [6.291, 1.356, 17.776], [6.083, 6.276, 17.64], [0.977, 4.946, 23.287], [1.035, 10.568, 17.679], [7.982, 6.391, 21.757], [9.633, 0.878, 17.938], [-0.003, 8.714, 17.69], [9.599, 7.518, 19.095], [2.676, 6.37, 17.631], [0.975, 3.858, 19.231], [6.225, 2.555, 21.281], [9.802, 2.592, 19.073], [0.97, 2.502, 23.224], [0.79, 5.217, 15.389], [2.726, 3.798, 22.863], [0.971, 6.912, 19.69], [6.227, 3.805, 22.868], [2.879, 3.861, 17.392], [4.48, 10.197, 23.284], [2.672, 2.72, 19.152], [9.724, 7.798, 21.266], [2.706, 7.663, 19.125], [7.906, 1.432, 19.672], [0.99, 1.316, 19.628], [7.793, 10.525, 18.038], [4.372, 10.8, 17.708], [6.23, 10.525, 21.47], [7.983, 10.203, 23.281], [6.256, 2.786, 19.173], [2.73, 5.269, 21.472], [8.141, 7.487, 17.359], [6.436, 7.734, 19.049], [9.726, 10.524, 21.46], [5.856, 3.793, 17.113], [2.725, 2.548, 21.276], [9.881, 5.838, 17.92], [4.48, 1.14, 21.761], [9.73, 9.052, 22.85], [0.978, 1.136, 21.749], [9.719, 2.552, 21.27], [2.62, 1.361, 17.693], [4.505, 6.813, 19.545], [8.108, 9.052, 19.352], [7.978, 2.51, 23.233], [4.48, 6.388, 21.76], [2.7, 3.26, 14.102], [2.731, 9.05, 22.854], [6.24, 7.803, 21.275], [2.733, 7.796, 21.271], [2.732, 10.521, 21.463], [4.474, 4.949, 23.292], [5.798, 9.344, 18.093], [4.482, 1.373, 19.552], [0.979, 7.755, 23.219], [8.017, 3.808, 18.765], [1.083, 4.884, 17.265], [7.928, 5.369, 17.415], [7.99, 7.759, 23.232], [6.229, 5.276, 21.478], [8.216, 10.002, 16.053], [7.978, 1.144, 21.755], [0.979, 6.383, 21.753], [4.392, 5.149, 17.821], [4.473, 2.506, 23.237], [5.018, 3.129, 14.192], [4.485, 7.756, 23.23], [7.979, 4.953, 23.288], [9.729, 5.27, 21.467], [7.928, 6.412, 19.648], [6.235, 9.053, 22.86], [9.725, 3.799, 22.859], [0.981, 10.197, 23.274], [9.242, 8.499, 16.254], [2.797, 9.39, 18.237], [7.668, 2.068, 15.543], [4.281, 5.828, 15.365], [1.038, 10.498, 15.832], [4.678, 0.988, 15.926], [3.873, 8.077, 14.938], [4.064, 6.96, 15.133], [9.85, 5.659, 14.417], [4.521, 3.982, 19.424], [0.88, 0.601, 14.105], [8.427, 0.648, 14.401], [3.838, 3.154, 14.136], [8.534, 4.796, 15.576], [8.138, 3.146, 12.38], [-0.241, 3.24, 17.127], [9.83, 9.938, 13.766], [9.255, 3.027, 15.599], [5.922, 2.294, 15.942], [9.536, 7.517, 14.75], [9.966, 1.85, 14.425]]}, "run_times": ["melt and quench of 2 cells with the learned potential PET-MAD, 64 runs (165 atoms): 2,053 to 5,381 s each on 4 vCPUs (AMD EPYC, Intel Xeon).", "r²SCAN relaxation, 126 runs (165 atoms): 139 to 1,157 s each on 16 vCPUs (AMD EPYC, Intel Xeon).", "HSE06 single point, 4 runs (165 atoms): 400 to 751 s each on 16 vCPUs (AMD EPYC, Intel Xeon)."]}